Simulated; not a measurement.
{"formula": "CaZn2", "space_group": "Imma", "property": "the elastic constants, and the bulk, shear and Young's moduli", "method": {"name": "small strains, starting from the crystal as relaxed in r²SCAN", "program": "VASP 6.6.1", "run_in": "r²SCAN", "as_run": ["VASP strained the relaxed crystal, in r²SCAN."], "in_general": "The cell is strained slightly along each independent direction, its atoms are relaxed, and the elastic constants are read from the stresses, in the ground state's own method and magnetic order. The moduli are Hill's means for a dense polycrystal at 0 K. They say how a perfect crystal gives at first, and nothing of when it yields or breaks. Our DFT code, VASP or ABINIT gives the forces and stresses, and our own scripts fit the constants to them. Outside our DFT code they also relax the atoms, and they correct VASP's stress for its cutoff."}, "notes": ["VASP strained the relaxed crystal, in r²SCAN."], "values": {"bulk_modulus_in_GPa": 51, "shear_modulus_in_GPa": 27, "Young's_modulus_in_GPa": 69}, "structure": {"cell": {"a": 4.53, "b": 7.321, "c": 7.451}, "sites": [["Ca", "4e", 0, 0.25, 0.0519], ["Zn", "8h", 0, 0.0635, 0.6635]], "relaxed_in": "r²SCAN", "starting_structure": "a calculated one from the Materials Project"}, "notes_on_the_results": {"notes": ["Elastic constants in GPa (atoms relaxed under strains of about 2%, x along a and y in the plane of a and b): C₁₁ = 117, C₁₂ = 14.9, C₁₃ = 37.4, C₂₂ = 95.4, C₂₃ = 34.1, C₃₃ = 73.4, C₄₄ = 24.0, C₅₅ = 33.8, C₆₆ = 18.0.", "A polycrystal, by Hill's mean: bulk modulus 50.6 GPa, shear modulus 26.9 GPa, Young's modulus 68.5 GPa, Poisson's ratio 0.27."]}, "run_times": {"this_calculation": ["The learned potential PET-OMat, finite-difference Hessian to precondition DFT's relaxation, 6 runs (6 atoms): 7 to 10 s each on 4 vCPUs (Intel Xeon), summing to 54 s.", "VASP, r²SCAN relaxation in a fixed cell for the elastic constants, 6 runs (6 atoms, 15×15×15 k-mesh): from 18 min (2 steps) to 42 min (3 steps) on 32 vCPUs, summing to 3.1 h.", "Together these used 99 vCPU-hours."]}}